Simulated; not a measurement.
{"material": "amorphous Zr₀.₈Hf₀.₂O₂ on GaN", "family": "amorphous insulators on GaN and silicon carbide", "design": {"channel": "GaN", "host": "Zr", "guest": "Hf", "share": 0.2, "nitrogen": 0}, "what": "one periodic stack of amorphous Zr₀.₈Hf₀.₂O₂ and GaN(0001), with two interfaces", "formula": "Ga120Hf7Zr28H18N120O79", "method": "Quenched from the melt with the learned potential PET-MAD, and partly relaxed in r²SCAN with the channel's inner planes held. The barriers use this stack's line-up, HSE06 edges for the channel, and dielectric-dependent PBE0 edges for the vibrating glass. The channel is two mirrored halves, whose backs are capped with hydrogen and face each other across a gap.", "check_against_measurements": {"summary": "Barriers for holes were compared with 18 photoemission values from three groups, mostly of simple oxides on GaN. A change of insulator within one group's values was 0.63 eV off, against 1.03 eV for predicting no change, but among the metal oxides alone it was hardly better than predicting no change. Barriers for electrons failed the same check (1.6 eV off, no better than no change), and oxynitrides, the interface's own dipole and the other properties are unchecked.", "properties": {"barrier for holes": {"bar": "missed, with an error in a change of 0.63 eV, where 0.5 was allowed and predicting no change gives 1.03", "least_change_taken_as_resolved": "0.65 eV"}}, "failed": {"barrier for electrons": "an error in a change of 1.63 eV, against a bar of 0.50 and 1.60 for predicting no change"}}, "caveats": ["The hybrid's gaps of these glasses can miss those of real films by about 2 eV either way. Silica's is 9.9 eV against a measured 8.9 (Afanas'ev and Stesmans, 2000), and MgO's barriers on GaN are 2.3 eV for holes and 0.1 for electrons, against a measured 1.2 and 2.8 (Supardan and colleagues, 2019)."], "caution": "Some of these results are doubtful; see the notes after them.", "against_photoemission": "This very pair wasn't compared. In the check's ZrO₂ on GaN, the insulator's conduction edge over the channel's valence edge is 0.32 eV below one group's measured value, and the barrier for holes is 0.75 eV above one group's measured value. This design may miss by another amount.", "quench_ps": 13.8, "barriers_ev": {"electrons": 1.635, "holes": 0.737}, "r2scan_gap_at_one_k_point_ev": 2.312, "largest_force_left_ev_angstrom": 0.058, "structure_from_learned_potential": {"lattice_angstrom": [[9.567, 5.524, 0.0], [-9.567, 5.524, 0.0], [0.0, 0.0, 44.544]], "sites_fractional": [["Ga", 0.993, 0.4995, 0.6302], ["Ga", 0.1638, 0.8323, 0.6221], ["Ga", 0.9986, 0.0055, 0.6294], ["Ga", 0.1606, 0.34, 0.6318], ["Ga", 0.3336, 0.668, 0.6311], ["Ga", 0.3328, 0.169, 0.6294], ["Ga", 0.4987, 0.497, 0.6337], ["Ga", 0.6598, 0.8344, 0.6295], ["Ga", 0.4976, 0.9987, 0.6299], ["Ga", 0.6656, 0.3341, 0.628], ["Ga", 0.828, 0.6653, 0.6299], ["Ga", 0.8283, 0.1635, 0.6276], ["N", 0.1641, 0.6644, 0.6156], ["N", 0.3311, 0.9993, 0.6152], ["N", 0.1673, 0.1743, 0.6161], ["N", 0.333, 0.5005, 0.6177], ["N", 0.4935, 0.8327, 0.6147], ["N", 0.5002, 0.3362, 0.6152], ["N", 0.6617, 0.6658, 0.6164], ["N", 0.8286, 0.9963, 0.6144], ["N", 0.6612, 0.165, 0.6147], ["N", 0.8314, 0.5026, 0.6146], ["N", 0.9967, 0.8345, 0.6163], ["N", 0.9945, 0.335, 0.6151], ["Ga", 0.1667, 0.6644, 0.571], ["Ga", 0.3352, 0.0018, 0.5707], ["Ga", 0.1671, 0.1686, 0.5721], ["Ga", 0.334, 0.4995, 0.5728], ["Ga", 0.4992, 0.8331, 0.5714], ["Ga", 0.5004, 0.3349, 0.5717], ["Ga", 0.6649, 0.6658, 0.5724], ["Ga", 0.8322, 0.999, 0.5711], ["Ga", 0.666, 0.1665, 0.5712], ["Ga", 0.8333, 0.5003, 0.5713], ["Ga", 0.9974, 0.8333, 0.571], ["Ga", 0.9999, 0.3336, 0.5715], ["N", 0.0, 0.5, 0.5572], ["N", 0.1667, 0.8333, 0.5572], ["N", 0.0, 0.0, 0.5572], ["N", 0.1667, 0.3333, 0.5572], ["N", 0.3333, 0.6667, 0.5572], ["N", 0.3333, 0.1667, 0.5572], ["N", 0.5, 0.5, 0.5572], ["N", 0.6667, 0.8333, 0.5572], ["N", 0.5, 0.0, 0.5572], ["N", 0.6667, 0.3333, 0.5572], ["N", 0.8333, 0.6667, 0.5572], ["N", 0.8333, 0.1667, 0.5572], ["Ga", 0.0, 0.5, 0.5133], ["Ga", 0.1667, 0.8333, 0.5133], ["Ga", 0.0, 0.0, 0.5133], ["Ga", 0.1667, 0.3333, 0.5133], ["Ga", 0.3333, 0.6667, 0.5133], ["Ga", 0.3333, 0.1667, 0.5133], ["Ga", 0.5, 0.5, 0.5133], ["Ga", 0.6667, 0.8333, 0.5133], ["Ga", 0.5, 0.0, 0.5133], ["Ga", 0.6667, 0.3333, 0.5133], ["Ga", 0.8333, 0.6667, 0.5133], ["Ga", 0.8333, 0.1667, 0.5133], ["N", 0.1667, 0.6667, 0.4989], ["N", 0.3333, 1.0, 0.4989], ["N", 0.1667, 0.1667, 0.4989], ["N", 0.3333, 0.5, 0.4989], ["N", 0.5, 0.8333, 0.4989], ["N", 0.5, 0.3333, 0.4989], ["N", 0.6667, 0.6667, 0.4989], ["N", 0.8333, 1.0, 0.4989], ["N", 0.6667, 0.1667, 0.4989], ["N", 0.8333, 0.5, 0.4989], ["N", 0.0, 0.8333, 0.4989], ["N", 1.0, 0.3333, 0.4989], ["Ga", 0.1667, 0.6667, 0.455], ["Ga", 0.3333, 1.0, 0.455], ["Ga", 0.1667, 0.1667, 0.455], ["Ga", 0.3333, 0.5, 0.455], ["Ga", 0.5, 0.8333, 0.455], ["Ga", 0.5, 0.3333, 0.455], ["Ga", 0.6667, 0.6667, 0.455], ["Ga", 0.8333, 1.0, 0.455], ["Ga", 0.6667, 0.1667, 0.455], ["Ga", 0.8333, 0.5, 0.455], ["Ga", 0.0, 0.8333, 0.455], ["Ga", 1.0, 0.3333, 0.455], ["N", 0.0, 0.5, 0.4406], ["N", 0.1667, 0.8333, 0.4406], ["N", 0.0, 0.0, 0.4406], ["N", 0.1667, 0.3333, 0.4406], ["N", 0.3333, 0.6667, 0.4406], ["N", 0.3333, 0.1667, 0.4406], ["N", 0.5, 0.5, 0.4406], ["N", 0.6667, 0.8333, 0.4406], ["N", 0.5, 0.0, 0.4406], ["N", 0.6667, 0.3333, 0.4406], ["N", 0.8333, 0.6667, 0.4406], ["N", 0.8333, 0.1667, 0.4406], ["Ga", 0.0, 0.5, 0.3967], ["Ga", 0.1667, 0.8333, 0.3967], ["Ga", 0.0, 0.0, 0.3967], ["Ga", 0.1667, 0.3333, 0.3967], ["Ga", 0.3333, 0.6667, 0.3967], ["Ga", 0.3333, 0.1667, 0.3967], ["Ga", 0.5, 0.5, 0.3967], ["Ga", 0.6667, 0.8333, 0.3967], ["Ga", 0.5, 0.0, 0.3967], ["Ga", 0.6667, 0.3333, 0.3967], ["Ga", 0.8333, 0.6667, 0.3967], ["Ga", 0.8333, 0.1667, 0.3967], ["N", 0.1667, 0.6667, 0.3823], ["N", 0.3333, 1.0, 0.3823], ["N", 0.1667, 0.1667, 0.3823], ["N", 0.3333, 0.5, 0.3823], ["N", 0.5, 0.8333, 0.3823], ["N", 0.5, 0.3333, 0.3823], ["N", 0.6667, 0.6667, 0.3823], ["N", 0.8333, 1.0, 0.3823], ["N", 0.6667, 0.1667, 0.3823], ["N", 0.8333, 0.5, 0.3823], ["N", 0.0, 0.8333, 0.3823], ["N", 1.0, 0.3333, 0.3823], ["H", 0.3333, 1.0, 0.3594], ["H", 0.1667, 0.1667, 0.3594], ["H", 0.3333, 0.5, 0.3594], ["H", 0.5, 0.8333, 0.3594], ["H", 0.6667, 0.6667, 0.3594], ["H", 0.6667, 0.1667, 0.3594], ["H", 0.8333, 0.5, 0.3594], ["H", 0.0, 0.8333, 0.3594], ["H", 1.0, 0.3333, 0.3594], ["Ga", 0.0021, 0.5025, 0.0016], ["Ga", 0.1684, 0.836, 0.9999], ["Ga", 0.0056, 0.0046, 0.9995], ["Ga", 0.1722, 0.3385, 0.0023], ["Ga", 0.3348, 0.6697, 0.9993], ["Ga", 0.3378, 0.1712, 0.9991], ["Ga", 0.5034, 0.5022, 0.0007], ["Ga", 0.6683, 0.8352, 0.0001], ["Ga", 0.5014, 0.0012, 0.9996], ["Ga", 0.6665, 0.3325, 0.0018], ["Ga", 0.8377, 0.6713, 0.0009], ["Ga", 0.8375, 0.1692, 0.0008], ["N", 0.1691, 0.6706, 0.0144], ["N", 0.3353, 0.0028, 0.0136], ["N", 0.1709, 0.1696, 0.0145], ["N", 0.3379, 0.5062, 0.0151], ["N", 0.5008, 0.8351, 0.0144], ["N", 0.5015, 0.3351, 0.0151], ["N", 0.6715, 0.6708, 0.0146], ["N", 0.8375, 0.0006, 0.0141], ["N", 0.6678, 0.1662, 0.0148], ["N", 0.8338, 0.5016, 0.0147], ["N", 0.0041, 0.8379, 0.0146], ["N", 0.0026, 0.3356, 0.0151], ["Ga", 0.1676, 0.6676, 0.0582], ["Ga", 0.3339, 0.0006, 0.0578], ["Ga", 0.1674, 0.1666, 0.0582], ["Ga", 0.3344, 0.5015, 0.0585], ["Ga", 0.4999, 0.8334, 0.0581], ["Ga", 0.4998, 0.3335, 0.0585], ["Ga", 0.6675, 0.6675, 0.0583], ["Ga", 0.834, 0.9997, 0.058], ["Ga", 0.6666, 0.1661, 0.0584], ["Ga", 0.8334, 0.5003, 0.0585], ["Ga", 0.0008, 0.8342, 0.0583], ["Ga", 0.0002, 0.3334, 0.0587], ["N", 0.0, 0.5, 0.0727], ["N", 0.1667, 0.8333, 0.0727], ["N", 0.0, 0.0, 0.0727], ["N", 0.1667, 0.3333, 0.0727], ["N", 0.3333, 0.6667, 0.0727], ["N", 0.3333, 0.1667, 0.0727], ["N", 0.5, 0.5, 0.0727], ["N", 0.6667, 0.8333, 0.0727], ["N", 0.5, 0.0, 0.0727], ["N", 0.6667, 0.3333, 0.0727], ["N", 0.8333, 0.6667, 0.0727], ["N", 0.8333, 0.1667, 0.0727], ["Ga", 0.0, 0.5, 0.1166], ["Ga", 0.1667, 0.8333, 0.1166], ["Ga", 0.0, 0.0, 0.1166], ["Ga", 0.1667, 0.3333, 0.1166], ["Ga", 0.3333, 0.6667, 0.1166], ["Ga", 0.3333, 0.1667, 0.1166], ["Ga", 0.5, 0.5, 0.1166], ["Ga", 0.6667, 0.8333, 0.1166], ["Ga", 0.5, 0.0, 0.1166], ["Ga", 0.6667, 0.3333, 0.1166], ["Ga", 0.8333, 0.6667, 0.1166], ["Ga", 0.8333, 0.1667, 0.1166], ["N", 0.1667, 0.6667, 0.131], ["N", 0.3333, 1.0, 0.131], ["N", 0.1667, 0.1667, 0.131], ["N", 0.3333, 0.5, 0.131], ["N", 0.5, 0.8333, 0.131], ["N", 0.5, 0.3333, 0.131], ["N", 0.6667, 0.6667, 0.131], ["N", 0.8333, 1.0, 0.131], ["N", 0.6667, 0.1667, 0.131], ["N", 0.8333, 0.5, 0.131], ["N", 0.0, 0.8333, 0.131], ["N", 1.0, 0.3333, 0.131], ["Ga", 0.1667, 0.6667, 0.1749], ["Ga", 0.3333, 1.0, 0.1749], ["Ga", 0.1667, 0.1667, 0.1749], ["Ga", 0.3333, 0.5, 0.1749], ["Ga", 0.5, 0.8333, 0.1749], ["Ga", 0.5, 0.3333, 0.1749], ["Ga", 0.6667, 0.6667, 0.1749], ["Ga", 0.8333, 1.0, 0.1749], ["Ga", 0.6667, 0.1667, 0.1749], ["Ga", 0.8333, 0.5, 0.1749], ["Ga", 0.0, 0.8333, 0.1749], ["Ga", 1.0, 0.3333, 0.1749], ["N", 0.0, 0.5, 0.1893], ["N", 0.1667, 0.8333, 0.1893], ["N", 0.0, 0.0, 0.1893], ["N", 0.1667, 0.3333, 0.1893], ["N", 0.3333, 0.6667, 0.1893], ["N", 0.3333, 0.1667, 0.1893], ["N", 0.5, 0.5, 0.1893], ["N", 0.6667, 0.8333, 0.1893], ["N", 0.5, 0.0, 0.1893], ["N", 0.6667, 0.3333, 0.1893], ["N", 0.8333, 0.6667, 0.1893], ["N", 0.8333, 0.1667, 0.1893], ["Ga", 0.0, 0.5, 0.2332], ["Ga", 0.1667, 0.8333, 0.2332], ["Ga", 0.0, 0.0, 0.2332], ["Ga", 0.1667, 0.3333, 0.2332], ["Ga", 0.3333, 0.6667, 0.2332], ["Ga", 0.3333, 0.1667, 0.2332], ["Ga", 0.5, 0.5, 0.2332], ["Ga", 0.6667, 0.8333, 0.2332], ["Ga", 0.5, 0.0, 0.2332], ["Ga", 0.6667, 0.3333, 0.2332], ["Ga", 0.8333, 0.6667, 0.2332], ["Ga", 0.8333, 0.1667, 0.2332], ["N", 0.1667, 0.6667, 0.2476], ["N", 0.3333, 1.0, 0.2476], ["N", 0.1667, 0.1667, 0.2476], ["N", 0.3333, 0.5, 0.2476], ["N", 0.5, 0.8333, 0.2476], ["N", 0.5, 0.3333, 0.2476], ["N", 0.6667, 0.6667, 0.2476], ["N", 0.8333, 1.0, 0.2476], ["N", 0.6667, 0.1667, 0.2476], ["N", 0.8333, 0.5, 0.2476], ["N", 0.0, 0.8333, 0.2476], ["N", 1.0, 0.3333, 0.2476], ["H", 0.3333, 1.0, 0.2705], ["H", 0.1667, 0.1667, 0.2705], ["H", 0.3333, 0.5, 0.2705], ["H", 0.5, 0.8333, 0.2705], ["H", 0.6667, 0.6667, 0.2705], ["H", 0.6667, 0.1667, 0.2705], ["H", 0.8333, 0.5, 0.2705], ["H", 0.0, 0.8333, 0.2705], ["H", 1.0, 0.3333, 0.2705], ["O", 0.4222, 0.3939, 0.7443], ["O", 0.1563, 0.8349, 0.8987], ["Zr", 0.3438, 0.8372, 0.8154], ["O", 0.6647, 0.3318, 0.96], ["O", 0.2148, 0.2367, 0.709], ["Zr", 0.0405, 0.625, 0.8746], ["O", 0.5194, 0.5205, 0.9604], ["Zr", 0.7535, 0.3877, 0.8191], ["O", 0.3393, 0.2286, 0.9029], ["O", 0.8173, 0.2734, 0.8454], ["O", 0.3681, 0.0942, 0.7306], ["O", 0.0035, 0.7748, 0.7486], ["O", 0.1028, 0.9401, 0.8451], ["O", 0.6983, 0.336, 0.6695], ["Hf", 0.6673, 0.6993, 0.6979], ["O", 0.9979, 0.4996, 0.9603], ["O", 0.514, 0.9932, 0.6715], ["O", 0.8258, 0.8633, 0.716], ["O", 0.5146, 0.5661, 0.7995], ["O", 0.5074, 0.482, 0.6758], ["Zr", 0.913, 0.9626, 0.8483], ["O", 0.7671, 0.757, 0.8456], ["Zr", 0.5123, 0.6513, 0.9327], ["O", 0.1814, 0.7524, 0.7827], ["O", 0.6735, 0.1745, 0.9079], ["O", 0.6275, 0.3008, 0.7237], ["Hf", 0.0184, 0.843, 0.9304], ["O", 0.2623, 0.7668, 0.7206], ["Zr", 0.8858, 0.2487, 0.8861], ["Zr", 0.2599, 0.0451, 0.8771], ["O", 0.3278, 0.5112, 0.9097], ["Zr", 0.043, 0.3465, 0.8255], ["O", 0.2089, 0.6487, 0.9052], ["O", 0.0551, 0.2742, 0.9128], ["O", 0.3445, 0.0136, 0.7884], ["Hf", 0.6948, 0.5831, 0.8722], ["O", 0.6085, 0.4088, 0.8434], ["Zr", 0.1469, 0.5465, 0.7005], ["O", 0.1375, 0.0273, 0.7615], ["O", 0.7788, 0.0274, 0.893], ["O", 0.3493, 0.1897, 0.9577], ["Zr", 0.3202, 0.8384, 0.9275], ["Zr", 0.8197, 0.4975, 0.9354], ["O", 0.9894, 0.1207, 0.7389], ["O", 0.498, 0.9974, 0.9573], ["O", 0.3256, 0.1803, 0.8414], ["Zr", 0.9974, 0.1739, 0.694], ["O", 0.7105, 0.2182, 0.784], ["Zr", 0.1357, 0.471, 0.9319], ["Hf", 0.6128, 0.5211, 0.7663], ["O", 0.1741, 0.447, 0.7342], ["O", 0.8699, 0.6812, 0.9594], ["Zr", 0.9109, 0.9073, 0.756], ["O", 0.81, 0.6494, 0.6715], ["Zr", 0.3153, 0.5782, 0.8667], ["Zr", 0.4156, 0.293, 0.7026], ["O", 0.6466, 0.8365, 0.9586], ["Zr", 0.463, 0.8285, 0.7037], ["O", 0.9334, 0.4443, 0.9073], ["Zr", 0.5281, 0.1731, 0.7613], ["Zr", 0.8372, 0.1594, 0.7622], ["Zr", 0.9885, 0.5974, 0.7695], ["O", 0.8655, 0.5563, 0.8504], ["Zr", 0.6789, 0.0165, 0.9349], ["O", 0.4789, 0.5263, 0.8623], ["O", 0.5451, 0.3279, 0.7893], ["O", 0.3162, 0.6715, 0.6727], ["O", 0.6161, 0.8098, 0.6698], ["O", 0.9728, 0.4695, 0.8047], ["O", 0.3713, 0.1704, 0.6685], ["O", 0.5226, 0.7088, 0.7233], ["O", 0.477, 0.8234, 0.7888], ["O", 0.8267, 0.15, 0.9603], ["Hf", 0.1893, 0.0653, 0.8064], ["O", 0.85, 0.2318, 0.7199], ["O", 0.0791, 0.4525, 0.8668], ["O", 0.9897, 0.1776, 0.8529], ["O", 0.2594, 0.2642, 0.7946], ["O", 0.9748, 0.992, 0.8057], ["O", 0.1866, 0.3486, 0.961], ["O", 0.3235, 0.6702, 0.9573], ["O", 0.7073, 0.5674, 0.7247], ["O", 0.0781, 0.0178, 0.9017], ["O", 0.6608, 0.688, 0.9054], ["O", 0.2084, 0.6988, 0.8458], ["O", 0.0379, 0.0112, 0.9577], ["O", 0.9668, 0.5239, 0.7274], ["Zr", 0.2203, 0.9023, 0.7484], ["Zr", 0.4226, 0.3907, 0.8271], ["O", 0.897, 0.6672, 0.9033], ["O", 0.7588, 0.9633, 0.7726], ["O", 0.7928, 0.5281, 0.7834], ["O", 0.2551, 0.4441, 0.8315], ["O", 0.7233, 0.9619, 0.8341], ["Zr", 0.6305, 0.7949, 0.8034], ["Hf", 0.8112, 0.4998, 0.6977], ["Hf", 0.5139, 0.2279, 0.9259], ["O", 0.5744, 0.0214, 0.7302], ["O", 0.4694, 0.7616, 0.8455], ["O", 0.0231, 0.2727, 0.7831], ["O", 0.4429, 0.9917, 0.8475], ["O", 0.8181, 0.1463, 0.6685], ["O", 0.9896, 0.5311, 0.6714], ["Zr", 0.1986, 0.2934, 0.7522], ["O", 0.4989, 0.8429, 0.9069], ["O", 0.3981, 0.0328, 0.9069], ["O", 0.1693, 0.8403, 0.9571], ["Zr", 0.6701, 0.1605, 0.6954], ["Zr", 0.5856, 0.9514, 0.8659], ["Zr", 0.1788, 0.1945, 0.9318], ["O", 0.6476, 0.4184, 0.9071], ["O", 0.0052, 0.037, 0.6691], ["O", 0.1204, 0.367, 0.6722], ["O", 0.7405, 0.7332, 0.7752]]}, "structure_after_r2scan": {"lattice_angstrom": [[9.567, 5.524, 0.0], [-9.567, 5.524, 0.0], [0.0, 0.0, 44.544]], "sites_fractional": [["Ga", 0.9942, 0.498, 0.6303], ["Ga", 0.1649, 0.8308, 0.6227], ["Ga", 0.9991, 0.0031, 0.6294], ["Ga", 0.1614, 0.3376, 0.6319], ["Ga", 0.3342, 0.6655, 0.631], ["Ga", 0.3338, 0.167, 0.6294], ["Ga", 0.4993, 0.4942, 0.6337], ["Ga", 0.6607, 0.8316, 0.6296], ["Ga", 0.4986, 0.9965, 0.6301], ["Ga", 0.6666, 0.3315, 0.6284], ["Ga", 0.8285, 0.6627, 0.63], ["Ga", 0.8295, 0.1617, 0.6277], ["N", 0.1651, 0.6631, 0.6155], ["N", 0.3322, 0.9974, 0.6151], ["N", 0.1681, 0.1723, 0.616], ["N", 0.3336, 0.4983, 0.6175], ["N", 0.4946, 0.8306, 0.6147], ["N", 0.5016, 0.334, 0.6152], ["N", 0.6624, 0.6633, 0.6163], ["N", 0.8292, 0.9943, 0.6143], ["N", 0.6623, 0.1629, 0.6147], ["N", 0.832, 0.5004, 0.6146], ["N", 0.9973, 0.8323, 0.6162], ["N", 0.9956, 0.3334, 0.615], ["Ga", 0.1668, 0.6643, 0.5711], ["Ga", 0.3353, 0.0015, 0.5709], ["Ga", 0.1673, 0.1687, 0.5722], ["Ga", 0.334, 0.4992, 0.5729], ["Ga", 0.4993, 0.8329, 0.5716], ["Ga", 0.5008, 0.3348, 0.5719], ["Ga", 0.665, 0.6655, 0.5725], ["Ga", 0.8321, 0.9987, 0.5713], ["Ga", 0.6661, 0.1663, 0.5713], ["Ga", 0.8333, 0.5, 0.5714], ["Ga", 0.9976, 0.8331, 0.5712], ["Ga", 0.9999, 0.3334, 0.5717], ["N", 0.0, 0.5, 0.5572], ["N", 0.1667, 0.8333, 0.5572], ["N", 0.0, 0.0, 0.5572], ["N", 0.1667, 0.3333, 0.5572], ["N", 0.3333, 0.6667, 0.5572], ["N", 0.3333, 0.1667, 0.5572], ["N", 0.5, 0.5, 0.5572], ["N", 0.6667, 0.8333, 0.5572], ["N", 0.5, 0.0, 0.5572], ["N", 0.6667, 0.3333, 0.5572], ["N", 0.8333, 0.6667, 0.5572], ["N", 0.8333, 0.1667, 0.5572], ["Ga", 0.0, 0.5, 0.5133], ["Ga", 0.1667, 0.8333, 0.5133], ["Ga", 0.0, 0.0, 0.5133], ["Ga", 0.1667, 0.3333, 0.5133], ["Ga", 0.3333, 0.6667, 0.5133], ["Ga", 0.3333, 0.1667, 0.5133], ["Ga", 0.5, 0.5, 0.5133], ["Ga", 0.6667, 0.8333, 0.5133], ["Ga", 0.5, 0.0, 0.5133], ["Ga", 0.6667, 0.3333, 0.5133], ["Ga", 0.8333, 0.6667, 0.5133], ["Ga", 0.8333, 0.1667, 0.5133], ["N", 0.1667, 0.6667, 0.4989], ["N", 0.3333, 1.0, 0.4989], ["N", 0.1667, 0.1667, 0.4989], ["N", 0.3333, 0.5, 0.4989], ["N", 0.5, 0.8333, 0.4989], ["N", 0.5, 0.3333, 0.4989], ["N", 0.6667, 0.6667, 0.4989], ["N", 0.8333, 1.0, 0.4989], ["N", 0.6667, 0.1667, 0.4989], ["N", 0.8333, 0.5, 0.4989], ["N", 0.0, 0.8333, 0.4989], ["N", 1.0, 0.3333, 0.4989], ["Ga", 0.1667, 0.6667, 0.455], ["Ga", 0.3333, 1.0, 0.455], ["Ga", 0.1667, 0.1667, 0.455], ["Ga", 0.3333, 0.5, 0.455], ["Ga", 0.5, 0.8333, 0.455], ["Ga", 0.5, 0.3333, 0.455], ["Ga", 0.6667, 0.6667, 0.455], ["Ga", 0.8333, 1.0, 0.455], ["Ga", 0.6667, 0.1667, 0.455], ["Ga", 0.8333, 0.5, 0.455], ["Ga", 0.0, 0.8333, 0.455], ["Ga", 1.0, 0.3333, 0.455], ["N", 0.0, 0.5, 0.4406], ["N", 0.1667, 0.8333, 0.4406], ["N", 0.0, 0.0, 0.4406], ["N", 0.1667, 0.3333, 0.4406], ["N", 0.3333, 0.6667, 0.4406], ["N", 0.3333, 0.1667, 0.4406], ["N", 0.5, 0.5, 0.4406], ["N", 0.6667, 0.8333, 0.4406], ["N", 0.5, 0.0, 0.4406], ["N", 0.6667, 0.3333, 0.4406], ["N", 0.8333, 0.6667, 0.4406], ["N", 0.8333, 0.1667, 0.4406], ["Ga", 0.0, 0.5, 0.3967], ["Ga", 0.1667, 0.8333, 0.3967], ["Ga", 0.0, 0.0, 0.3967], ["Ga", 0.1667, 0.3333, 0.3967], ["Ga", 0.3333, 0.6667, 0.3967], ["Ga", 0.3333, 0.1667, 0.3967], ["Ga", 0.5, 0.5, 0.3967], ["Ga", 0.6667, 0.8333, 0.3967], ["Ga", 0.5, 0.0, 0.3967], ["Ga", 0.6667, 0.3333, 0.3967], ["Ga", 0.8333, 0.6667, 0.3967], ["Ga", 0.8333, 0.1667, 0.3967], ["N", 0.1667, 0.6667, 0.3823], ["N", 0.3333, 1.0, 0.3823], ["N", 0.1667, 0.1667, 0.3823], ["N", 0.3333, 0.5, 0.3823], ["N", 0.5, 0.8333, 0.3823], ["N", 0.5, 0.3333, 0.3823], ["N", 0.6667, 0.6667, 0.3823], ["N", 0.8333, 1.0, 0.3823], ["N", 0.6667, 0.1667, 0.3823], ["N", 0.8333, 0.5, 0.3823], ["N", 0.0, 0.8333, 0.3823], ["N", 1.0, 0.3333, 0.3823], ["H", 0.3333, 1.0, 0.3594], ["H", 0.1667, 0.1667, 0.3594], ["H", 0.3333, 0.5, 0.3594], ["H", 0.5, 0.8333, 0.3594], ["H", 0.6667, 0.6667, 0.3594], ["H", 0.6667, 0.1667, 0.3594], ["H", 0.8333, 0.5, 0.3594], ["H", 0.0, 0.8333, 0.3594], ["H", 1.0, 0.3333, 0.3594], ["Ga", 0.0018, 0.5011, 0.0015], ["Ga", 0.1685, 0.835, 0.9997], ["Ga", 0.0052, 0.0028, 0.9994], ["Ga", 0.1719, 0.3373, 0.0022], ["Ga", 0.3347, 0.6688, 0.9991], ["Ga", 0.3374, 0.1706, 0.9991], ["Ga", 0.5032, 0.5019, 0.0005], ["Ga", 0.6679, 0.8345, 0.9998], ["Ga", 0.5007, 0.0005, 0.9995], ["Ga", 0.6662, 0.3322, 0.0019], ["Ga", 0.8375, 0.6697, 0.0005], ["Ga", 0.8372, 0.1678, 0.0009], ["N", 0.1689, 0.6696, 0.0143], ["N", 0.3349, 0.0021, 0.0136], ["N", 0.1703, 0.1684, 0.0145], ["N", 0.3377, 0.5055, 0.015], ["N", 0.5007, 0.8345, 0.0143], ["N", 0.5012, 0.3349, 0.0151], ["N", 0.6718, 0.6703, 0.0144], ["N", 0.8373, 0.9993, 0.0141], ["N", 0.6676, 0.1657, 0.0146], ["N", 0.834, 0.5008, 0.0147], ["N", 0.0041, 0.8363, 0.0143], ["N", 0.0026, 0.3345, 0.0151], ["Ga", 0.1676, 0.6675, 0.0581], ["Ga", 0.3337, 0.0005, 0.0577], ["Ga", 0.1672, 0.1665, 0.0582], ["Ga", 0.3343, 0.5015, 0.0584], ["Ga", 0.4998, 0.8334, 0.0579], ["Ga", 0.4996, 0.3334, 0.0584], ["Ga", 0.6675, 0.6674, 0.0581], ["Ga", 0.834, 0.9994, 0.058], ["Ga", 0.6664, 0.166, 0.0583], ["Ga", 0.8333, 0.5003, 0.0585], ["Ga", 0.0007, 0.834, 0.0581], ["Ga", 0.0001, 0.3333, 0.0586], ["N", 0.0, 0.5, 0.0727], ["N", 0.1667, 0.8333, 0.0727], ["N", 0.0, 0.0, 0.0727], ["N", 0.1667, 0.3333, 0.0727], ["N", 0.3333, 0.6667, 0.0727], ["N", 0.3333, 0.1667, 0.0727], ["N", 0.5, 0.5, 0.0727], ["N", 0.6667, 0.8333, 0.0727], ["N", 0.5, 0.0, 0.0727], ["N", 0.6667, 0.3333, 0.0727], ["N", 0.8333, 0.6667, 0.0727], ["N", 0.8333, 0.1667, 0.0727], ["Ga", 0.0, 0.5, 0.1166], ["Ga", 0.1667, 0.8333, 0.1166], ["Ga", 0.0, 0.0, 0.1166], ["Ga", 0.1667, 0.3333, 0.1166], ["Ga", 0.3333, 0.6667, 0.1166], ["Ga", 0.3333, 0.1667, 0.1166], ["Ga", 0.5, 0.5, 0.1166], ["Ga", 0.6667, 0.8333, 0.1166], ["Ga", 0.5, 0.0, 0.1166], ["Ga", 0.6667, 0.3333, 0.1166], ["Ga", 0.8333, 0.6667, 0.1166], ["Ga", 0.8333, 0.1667, 0.1166], ["N", 0.1667, 0.6667, 0.131], ["N", 0.3333, 1.0, 0.131], ["N", 0.1667, 0.1667, 0.131], ["N", 0.3333, 0.5, 0.131], ["N", 0.5, 0.8333, 0.131], ["N", 0.5, 0.3333, 0.131], ["N", 0.6667, 0.6667, 0.131], ["N", 0.8333, 1.0, 0.131], ["N", 0.6667, 0.1667, 0.131], ["N", 0.8333, 0.5, 0.131], ["N", 0.0, 0.8333, 0.131], ["N", 1.0, 0.3333, 0.131], ["Ga", 0.1667, 0.6667, 0.1749], ["Ga", 0.3333, 1.0, 0.1749], ["Ga", 0.1667, 0.1667, 0.1749], ["Ga", 0.3333, 0.5, 0.1749], ["Ga", 0.5, 0.8333, 0.1749], ["Ga", 0.5, 0.3333, 0.1749], ["Ga", 0.6667, 0.6667, 0.1749], ["Ga", 0.8333, 1.0, 0.1749], ["Ga", 0.6667, 0.1667, 0.1749], ["Ga", 0.8333, 0.5, 0.1749], ["Ga", 0.0, 0.8333, 0.1749], ["Ga", 1.0, 0.3333, 0.1749], ["N", 0.0, 0.5, 0.1893], ["N", 0.1667, 0.8333, 0.1893], ["N", 0.0, 0.0, 0.1893], ["N", 0.1667, 0.3333, 0.1893], ["N", 0.3333, 0.6667, 0.1893], ["N", 0.3333, 0.1667, 0.1893], ["N", 0.5, 0.5, 0.1893], ["N", 0.6667, 0.8333, 0.1893], ["N", 0.5, 0.0, 0.1893], ["N", 0.6667, 0.3333, 0.1893], ["N", 0.8333, 0.6667, 0.1893], ["N", 0.8333, 0.1667, 0.1893], ["Ga", 0.0, 0.5, 0.2332], ["Ga", 0.1667, 0.8333, 0.2332], ["Ga", 0.0, 0.0, 0.2332], ["Ga", 0.1667, 0.3333, 0.2332], ["Ga", 0.3333, 0.6667, 0.2332], ["Ga", 0.3333, 0.1667, 0.2332], ["Ga", 0.5, 0.5, 0.2332], ["Ga", 0.6667, 0.8333, 0.2332], ["Ga", 0.5, 0.0, 0.2332], ["Ga", 0.6667, 0.3333, 0.2332], ["Ga", 0.8333, 0.6667, 0.2332], ["Ga", 0.8333, 0.1667, 0.2332], ["N", 0.1667, 0.6667, 0.2476], ["N", 0.3333, 1.0, 0.2476], ["N", 0.1667, 0.1667, 0.2476], ["N", 0.3333, 0.5, 0.2476], ["N", 0.5, 0.8333, 0.2476], ["N", 0.5, 0.3333, 0.2476], ["N", 0.6667, 0.6667, 0.2476], ["N", 0.8333, 1.0, 0.2476], ["N", 0.6667, 0.1667, 0.2476], ["N", 0.8333, 0.5, 0.2476], ["N", 0.0, 0.8333, 0.2476], ["N", 1.0, 0.3333, 0.2476], ["H", 0.3333, 1.0, 0.2705], ["H", 0.1667, 0.1667, 0.2705], ["H", 0.3333, 0.5, 0.2705], ["H", 0.5, 0.8333, 0.2705], ["H", 0.6667, 0.6667, 0.2705], ["H", 0.6667, 0.1667, 0.2705], ["H", 0.8333, 0.5, 0.2705], ["H", 0.0, 0.8333, 0.2705], ["H", 1.0, 0.3333, 0.2705], ["O", 0.4231, 0.3844, 0.7442], ["O", 0.158, 0.8319, 0.8987], ["Zr", 0.3482, 0.8262, 0.8148], ["O", 0.6631, 0.3325, 0.9603], ["O", 0.2167, 0.23, 0.7089], ["Zr", 0.043, 0.62, 0.8742], ["O", 0.5174, 0.5207, 0.9603], ["Zr", 0.7561, 0.3777, 0.8191], ["O", 0.3359, 0.2243, 0.9029], ["O", 0.8178, 0.2626, 0.8455], ["O", 0.3712, 0.0862, 0.7303], ["O", 0.0062, 0.764, 0.7478], ["O", 0.1064, 0.9315, 0.845], ["O", 0.7025, 0.3308, 0.6693], ["Hf", 0.6693, 0.6928, 0.6981], ["O", 0.9973, 0.4944, 0.9603], ["O", 0.5164, 0.9891, 0.6713], ["O", 0.8297, 0.8547, 0.7156], ["O", 0.5162, 0.5543, 0.799], ["O", 0.5065, 0.4742, 0.6753], ["Zr", 0.918, 0.9526, 0.8472], ["O", 0.7706, 0.7466, 0.8447], ["Zr", 0.5143, 0.6518, 0.9321], ["O", 0.1829, 0.7444, 0.7827], ["O", 0.6798, 0.1828, 0.9102], ["O", 0.6313, 0.2913, 0.7236], ["Hf", 0.0179, 0.8373, 0.9302], ["O", 0.2643, 0.7573, 0.7203], ["Zr", 0.8846, 0.2444, 0.8866], ["Zr", 0.2583, 0.0409, 0.8777], ["O", 0.3291, 0.5073, 0.9096], ["Zr", 0.0434, 0.3334, 0.8259], ["O", 0.209, 0.6443, 0.9051], ["O", 0.0555, 0.2709, 0.9126], ["O", 0.3497, 0.0038, 0.7878], ["Hf", 0.6942, 0.5747, 0.872], ["O", 0.611, 0.4, 0.8431], ["Zr", 0.1479, 0.5393, 0.7007], ["O", 0.1413, 0.0169, 0.7612], ["O", 0.7729, 0.0251, 0.8935], ["O", 0.3476, 0.186, 0.9577], ["Zr", 0.3206, 0.8354, 0.927], ["Zr", 0.8204, 0.4916, 0.935], ["O", 0.9931, 0.1108, 0.739], ["O", 0.4954, 0.9966, 0.9573], ["O", 0.3298, 0.1699, 0.8412], ["Zr", 0.0003, 0.1671, 0.6944], ["O", 0.7131, 0.2066, 0.7838], ["Zr", 0.137, 0.469, 0.9318], ["Hf", 0.615, 0.5095, 0.7664], ["O", 0.174, 0.4368, 0.7339], ["O", 0.8699, 0.676, 0.9591], ["Zr", 0.9149, 0.8967, 0.7559], ["O", 0.8094, 0.6418, 0.6712], ["Zr", 0.3144, 0.5667, 0.8661], ["Zr", 0.4172, 0.2856, 0.7029], ["O", 0.646, 0.8357, 0.9585], ["Zr", 0.465, 0.8213, 0.7034], ["O", 0.9362, 0.4412, 0.9069], ["Zr", 0.5309, 0.1615, 0.7614], ["Zr", 0.8399, 0.1481, 0.7623], ["Zr", 0.9914, 0.5868, 0.7698], ["O", 0.8681, 0.5471, 0.8499], ["Zr", 0.6766, 0.0172, 0.9352], ["O", 0.4791, 0.5153, 0.862], ["O", 0.5469, 0.3167, 0.7887], ["O", 0.3164, 0.6659, 0.6723], ["O", 0.6179, 0.8028, 0.6696], ["O", 0.9743, 0.4568, 0.8043], ["O", 0.3728, 0.1644, 0.6682], ["O", 0.5226, 0.7007, 0.7229], ["O", 0.4777, 0.8075, 0.788], ["O", 0.827, 0.1469, 0.9605], ["Hf", 0.1947, 0.055, 0.8061], ["O", 0.853, 0.2219, 0.7201], ["O", 0.0803, 0.4451, 0.8663], ["O", 0.9895, 0.1648, 0.8531], ["O", 0.262, 0.2523, 0.7944], ["O", 0.9797, 0.981, 0.8048], ["O", 0.185, 0.3448, 0.961], ["O", 0.3226, 0.6682, 0.9571], ["O", 0.703, 0.5551, 0.724], ["O", 0.0761, 0.0117, 0.9015], ["O", 0.6598, 0.6848, 0.9042], ["O", 0.2105, 0.6907, 0.8454], ["O", 0.0375, 0.0062, 0.9577], ["O", 0.968, 0.5141, 0.7273], ["Zr", 0.2226, 0.8929, 0.7479], ["Zr", 0.4241, 0.3797, 0.827], ["O", 0.8984, 0.6617, 0.9029], ["O", 0.7614, 0.9516, 0.7723], ["O", 0.7956, 0.5175, 0.7832], ["O", 0.2552, 0.4311, 0.8314], ["O", 0.7276, 0.9495, 0.8335], ["Zr", 0.6329, 0.782, 0.8028], ["Hf", 0.8133, 0.4936, 0.698], ["Hf", 0.5126, 0.2263, 0.9261], ["O", 0.5771, 0.0129, 0.7298], ["O", 0.4704, 0.7474, 0.8449], ["O", 0.0257, 0.2618, 0.7832], ["O", 0.4547, 0.9826, 0.8457], ["O", 0.8216, 0.1421, 0.6683], ["O", 0.9926, 0.5283, 0.6712], ["Zr", 0.2003, 0.2849, 0.7525], ["O", 0.4988, 0.8391, 0.9072], ["O", 0.4021, 0.0318, 0.9061], ["O", 0.1701, 0.8369, 0.957], ["Zr", 0.6734, 0.1544, 0.6955], ["Zr", 0.5889, 0.9364, 0.8651], ["Zr", 0.1759, 0.1901, 0.9318], ["O", 0.6468, 0.4162, 0.9071], ["O", 0.0066, 0.0307, 0.669], ["O", 0.1213, 0.3605, 0.6722], ["O", 0.743, 0.7212, 0.7744]]}, "definitions": "The barrier for holes is the channel's valence edge less the insulator's, and that for electrons is the insulator's conduction edge less the channel's. By our own rule, the glass's valence edge passes over one filled level for every 20 anions, which in oxides usually puts it 0.2 to 0.7 eV under the highest, and with nitrogen can put it further. Its conduction edge passes over up to as many empty levels that are spread over fewer than ten atoms.", "notes_on_the_results": {"known_limit": "Against 12 measured cases on GaN and SiC, ten of this method's conduction edges were within about 0.8 eV, as often high as low. MgO's was about 3 eV too low, and that of an oxide of Al and Ti 1.5 eV too high. So a change in the barrier for electrons between insulators was no better than predicting none. "}, "run_times": ["r²SCAN and HSE06 on the channel's crystal (4 atoms): 11 s on 16 vCPUs (Intel Xeon).", "melt, quench and vibrations of the glass with PET-MAD, 6 runs (105 atoms): 776 to 2,480 s each on 4 vCPUs (AMD EPYC, Intel Xeon).", "r²SCAN relaxation of the glass in the DFT code, 6 runs (105 atoms): 126 to 591 s each on 16 vCPUs (AMD EPYC, Intel Xeon).", "levels of the glass in the DFT code, once with HSE06 and twice with dielectric-dependent PBE0, 6 runs (105 atoms): 230 to 538 s each on 16 vCPUs (AMD EPYC, Intel Xeon).", "melt and quench of the insulator on the channel with PET-MAD, 10 runs (282 atoms): 993 to 2,951 s each on 16 vCPUs (AMD EPYC).", "r²SCAN relaxation of the stack in the DFT code, 10 runs (372 atoms): 330 to 698 s each on 16 vCPUs (AMD EPYC, Intel Xeon)."]}